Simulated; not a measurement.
{"formula": "Ti3W(PO4)6", "space_group": "R3", "property": "point defect", "of": {"defect": "O vacancy", "site": ["O", "9b", 0.0159, 0.8235, 0.0522]}, "method": {"name": "r²SCAN supercell at one k-point, searched from several starting structures in PBEsol, corrected for its size, and set against HSE06's band edges", "program": "VASP 6.6.1, with our DFT code for the band edges and the permittivity, and pydefect 0.10.1 for the correction", "known_error": "Seven anion vacancies' levels were 0.6 eV from measured ones on average; formation energies were 0.5 eV off for Schottky and Frenkel pairs, nearly all in halides, and a like calculation of neutral oxygen vacancies was 0.8 eV off."}, "notes": ["The remaining notes are on the crystal's structure and ground state.", "The gap in r²SCAN is typically 20 to 30% too narrow, by our tests."], "caution": "Some of these results are doubtful; see the notes after them.", "structure": {"cell": {"a": 8.517, "c": 21.923}, "sites": [["Ti", "3a", 0, 0, 0], ["Ti", "3a", 0, 0, 0.2187], ["Ti", "3a", 0, 0, 0.5019], ["W", "3a", 0, 0, 0.7184], ["P", "9b", 0.0005, 0.7229, 0.1106], ["P", "9b", 0.0009, 0.2849, 0.6078], ["O", "9b", 0.0159, 0.8235, 0.0522], ["O", "9b", 0.0147, 0.8263, 0.7671], ["O", "9b", 0.0477, 0.2029, 0.5546], ["O", "9b", 0.0569, 0.2095, 0.267], ["O", "9b", 0.1528, 0.4776, 0.6178], ["O", "9b", 0.1607, 0.478, 0.3336], ["O", "9b", 0.1711, 0.7119, 0.1207], ["O", "9b", 0.1809, 0.7215, 0.8319]], "relaxed_in": "r²SCAN", "starting_structure": "a calculated one from the Materials Project"}, "values": {"host_band_gap_eV": 3.93, "stable_charges": [2, 1, 0], "further_charges_may_be_stable": true, "transition_levels": [{"charges": "+2/+1", "above_valence_band_eV": 2.68, "below_conduction_band_eV": 1.25, "kind": "electron localised at the defect"}, {"charges": "+1/0", "above_valence_band_eV": null, "below_conduction_band_eV": null}], "formation_energy_with_fermi_level_at_valence_band_top_eV": {"+2": -3.33, "+1": -0.66, "0": 2.4}, "formation_energy_with_fermi_level_in_mid_gap_eV": 0.6, "growth_for_these_energies": {"favours_the_defect": "most", "chemical_potentials_from_elements_at_0_K_eV": {"O": -1.98}, "in_equilibrium_with": ["solid WO₃ from the Materials Project", "solid TiP₂O₇ (structure by analogy)", "solid Ti₂O(PO₄)₂ (structure by analogy)", "solid W₇O₁₇(PO₄)₂ from the Materials Project"]}, "opposite_growth": {"chemical_potentials_from_elements_at_0_K_eV": {"O": -1.1}, "in_equilibrium_with": ["O₂ gas at 1000 K and 1 bar"], "adds_to_formation_energy_eV": 0.88}, "unpaired_electrons": {"+2": 0, "+1": 1, "0": 0}, "capture_of_a_carrier": {"charge_before": 1, "captures": "hole", "zero_phonon_line_eV": 2.68, "relaxation_energy_eV": 0.82, "mean_phonon_energy_meV": 115, "huang_rhys_factor": 7.1, "classical_barrier_to_nonradiative_capture_eV": 1.06, "emission_peak_if_radiative_eV": 1.86, "emission_width_at_300_K_eV": 0.73}}, "ground_state": {"method": "r²SCAN", "program": "our DFT code", "energy_above_hull_meV_per_atom": 2, "magnetic_order": "none"}, "notes_on_the_results": {"notes": ["Charges from +2 to 0 were calculated, in a supercell of 102 atoms whose images lie 8.8 Å apart. There, at one mean-value k-point, away from Γ, VASP relaxed eight defect structures with PBEsol, and then, with r²SCAN, the best at each charge that the defect held. A relaxation stops, often at its first step in the second functional, once it is predicted to gain under 4 meV more in the first or 8 meV in the second, and that gain is counted. One that runs out of steps may have up to 50 meV left. The size correction (after Kumagai and Oba) uses a static permittivity of 12.8 to 13.5 by axis. Of three sites it is on the one that is lowest at a charge of +2, by 1.18 and 1.25 eV in PBEsol. Its other charges were started only there, and on another site its levels may differ. Of the eight sites that O has, only three were calculated.", "Aligned by the mean electrostatic potential, HSE06's valence-band top lies 0.79 eV below r²SCAN's, and its conduction-band bottom 0.35 eV above r²SCAN's, whose gap is 2.79 eV with the supercell's settings. These values leave out spin–orbit coupling, which narrows the ground state's gap by 0.09 eV. Unless it is said below, a deep level stays put while those edges move, so its depth changes by that edge's shift.", "At the level (+2/+1) the electron is localised on a single W (one with 6 O neighbours). Its energy is taken from the orbital that it fills, in the distorted cell with that orbital empty, since r²SCAN would spread it out, and moves with the conduction-band bottom from r²SCAN to HSE06. The level (+1/0) isn't settled, since if the localised electron comes out too deep, it comes out too near the conduction band. The crossing (+2/0) doesn't depend on that, and lies 2.87 eV above the valence-band top.", "At a charge of +2, one P atom nearby moves 1.3 Å away from the site, and then has 4 O at 1.48 to 1.66 Å. At a charge of 0, its nearest P (at first 1.51 Å away) moves about 0.3 Å inwards. At a charge of +1 the defect has the localised electron. 73% of its orbital is on one W. The W's 6 bonds to O, of 1.87 to 1.97 Å, lengthen by between 0.00 and 0.07 Å.", "These energies put the crystal 2 meV per atom above its competing phases of other formulas, which is within the functional's error, so it is taken as level with them, which narrows the chemical potentials' range or fixes them.", "At a charge of +1 the defect can capture a hole from the valence-band top, which frees 2.68 eV. The atoms then move, by 1.5 amu^½ Å in mass-weighted distance, and give 0.82 eV to phonons, so the emission peaks at 1.86 eV. Of that relaxation, 0.32 eV is the correction for the cell's size, mostly for the ions' polarisation beyond it. The motion and its forces are only those within the cell. By the forces that set off that motion, the phonons' mean energy is 115 meV, and so the Huang–Rhys factor is 7.1. That makes the band 0.72 eV wide at half its height in the cold, and 0.73 eV at 300 K. The two states' parabolas cross 1.1 eV up, which is the classical barrier to capture without light. Any error in HSE06's gap passes into these energies. Stiff modes rule the phonons' mean energy, so the Huang–Rhys factor is a lower bound. The hole is taken from its band's edge, though by this method it first traps itself in this crystal, by 0.74 eV, which would lower the zero-phonon line by as much. In our tests in GaN, this method's emission peaks were 0.15 to 0.9 eV too low.", "No run was made at a negative charge, since the search stops where PBEsol shows no level of the defect's own for more electrons, so such a state isn't ruled out.", "By this method an electron also traps itself in the perfect crystal, by 0.80 eV, so no more than the rest of its depth binds it to the defect.", "These numbers aren't settled, and are only for information. Counted from the valence-band top, the runs put the level (+1/0) at 3.06 eV.", "O₂ is taken as no richer than at 1000 K and 1 bar, and all else is at 0 K. With the Fermi level less than 1.67 eV above the valence-band top its energy is below zero, so it would form until it had pushed the Fermi level back.", "The charge +1 is stable by only 0.19 eV, which is within this method's error, so it may not be stable at all. Only the nearest neighbours are listed, so longer bonds may be left out. In such a compound of Ti and W, HSE06's gap may be too wide as well as too narrow, and the levels' depths err with it. The edges' error also passes into the formation energies of charged states, and of those with a shallow or localised carrier."]}, "run_times": {"this_property": ["Our DFT code, r²SCAN single point (34 atoms, 3×3×3 k-mesh): 19 s on 4 vCPUs (AMD EPYC).", "Our DFT code, HSE06 single point with band energies (34 atoms, 3×3×3 k-mesh, bands at 3 k-points): 3.2 min on 16 vCPUs (AMD EPYC).", "Our DFT code, r²SCAN single point with band energies (34 atoms, 50 k-points, bands at 4 k-points): 11 s on 16 vCPUs (AMD EPYC).", "Our DFT code, r²SCAN DFPT Γ-point phonons, permittivity and Born charges with their ground state (34 atoms, 50 k-points, further k-points of its own for the field's response): 2.6 min on 16 vCPUs (AMD EPYC).", "pydefect, finite-size charge corrections, 12 runs: 2 to 4 s each on 4 vCPUs, summing to 30 s.", "Its runs, timed or not, include those on the perfect crystal, and any on an element, but not those behind its hull of competing phases."]}}